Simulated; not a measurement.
{"formula": "TiCo", "space_group": "Pm-3m", "property": "the elastic constants, and the bulk, shear and Young's moduli", "method": {"name": "small strains, starting from the crystal as relaxed in revPBE", "program": "our DFT code", "run_in": "revPBE", "as_run": ["Our DFT code strained the relaxed crystal, in revPBE."], "in_general": "The cell is strained slightly along each independent direction, its atoms are relaxed, and the elastic constants are read from the stresses, in the ground state's own method and magnetic order. The moduli are Hill's means for a dense polycrystal at 0 K. They say how a perfect crystal gives at first, and nothing of when it yields or breaks. Our DFT code, VASP or ABINIT gives the forces and stresses, and our own scripts fit the constants to them. Outside our DFT code they also relax the atoms, and they correct VASP's stress for its cutoff."}, "notes": ["Our DFT code strained the relaxed crystal, in revPBE."], "values": {"bulk_modulus_in_GPa": 157, "shear_modulus_in_GPa": 68, "Young's_modulus_in_GPa": 179}, "structure": {"cell": {"a": 3.006}, "sites": [["Ti", "1a", 0, 0, 0], ["Co", "1b", 0.5, 0.5, 0.5]], "relaxed_in": "revPBE", "starting_structure": "a calculated one from the Materials Project"}, "notes_on_the_results": {"notes": ["Elastic constants in GPa (atoms relaxed under strains of about 2%): C₁₁ = 249, C₁₂ = 112, C₄₄ = 68.2.", "A polycrystal, by Hill's mean: bulk modulus 157 GPa, shear modulus 68.3 GPa, Young's modulus 179 GPa, Poisson's ratio 0.31."]}, "run_times": {"this_calculation": ["Our DFT code, revPBE relaxation in a fixed cell for the elastic constants, 2 runs (2 atoms, 27×27×27 k-mesh, spin-polarised, 1 step): 37 s each on 16 vCPUs (Intel Xeon).", "Our DFT code, revPBE relaxation in a fixed cell for the elastic constants (2 atoms, 27×27×27 k-mesh, spin-polarised, 1 step): 26 s on 4 vCPUs (Intel Xeon).", "Together these used 21 vCPU-minutes."]}}